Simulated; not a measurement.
{"formula": "SrCa2SiO", "space_group": "P4/mmm", "property": "band gap", "method": {"name": "HSE06, without phonons or spin–orbit coupling, but for the values that name the coupling", "program": "dft", "known_error": "In our tests on 27 semiconductors to which it gave under 1 eV, HSE06 missed the measured gap by 0.2 eV on average."}, "notes": ["The change that spin–orbit coupling makes to the gap is from HSE06 made self-consistent with it."], "caution": "Some of these results are doubtful; see the notes after them.", "values": {"band_gap_eV": 0.15, "gap_type": "direct", "valence_top_at": "Γ", "conduction_bottom_at": "Γ", "least_direct_gap_eV": 0.15, "band_gap_with_spin_orbit_eV": 0.12, "least_direct_gap_with_spin_orbit_eV": 0.12}, "structure": {"cell": {"a": 4.755, "c": 4.947}, "sites": [["Sr", "1a", 0, 0, 0], ["Ca", "2e", 0, 0.5, 0.5], ["Si", "1c", 0.5, 0.5, 0], ["O", "1b", 0, 0, 0.5]], "relaxed_in": "r²SCAN", "starting_structure": "a calculated one from the Alexandria database"}, "ground_state": {"method": "r²SCAN", "program": "dft", "energy_above_hull_meV_per_atom": 60, "band_gap_eV": 0.0, "magnetic_order": "none"}, "notes_on_the_results": {"notes": ["In so narrow a gap the coupling may have inverted the bands, which this calculation doesn't check.", "The remaining notes are on the crystal's structure and ground state.", "The ground state's bands, in r²SCAN, touch or overlap only slightly, and that functional can close a real gap."]}, "run_times": {"this_property": ["HSE06 single point with band energies, 4 runs (5 atoms, 128 k-points, bands at 3 k-points): 11 to 12 s each on 16 vCPUs (AMD EPYC), summing to 46 s.", "r²SCAN+SOC single point with band energies (5 atoms, 250 k-points, with a search for the band edges over many further k-points): 6 s on 16 vCPUs (AMD EPYC).", "HSE06+SOC single point with band energies, 4 runs (5 atoms, 128 k-points): from 60 s (bands at 2 k-points) to 72 s (bands at 3 k-points) on 16 vCPUs (AMD EPYC), summing to 4.4 min.", "Together these used 85 vCPU-minutes."]}}